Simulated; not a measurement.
{"material": "amorphous Sr₀.₆Be₀.₄O₁ on GaN", "family": "amorphous insulators on GaN and silicon carbide", "design": {"channel": "GaN", "host": "Sr", "guest": "Be", "share": 0.4, "nitrogen": 0}, "what": "band alignment of amorphous Sr₀.₆Be₀.₄O₁ on GaN(0001)", "method": "The line-up is the mean of 10 stacks in r²SCAN, and the insulator's edges are the median of 6 vibrating cells in dielectric-dependent PBE0. All were quenched with the learned potential PET-MAD. The channel's edges are HSE06's, with spin–orbit coupling. The code is our DFT code, but for the channel's lattice and spin–orbit shift and the permittivity, which are VASP's. The interfaces are abrupt, with no interlayer. A stack has a gap if r²SCAN gives it over 0.3 eV at its one k-point. The others are averaged in, and the barriers are unsound if they are the majority. The optical permittivity is from r²SCAN in VASP.", "check_against_measurements": {"summary": "Barriers for holes were compared with 18 photoemission values from three groups, mostly of simple oxides on GaN. A change of insulator within one group's values was 0.63 eV off, against 1.03 eV for predicting no change, but among the metal oxides alone it was hardly better than predicting no change. Barriers for electrons failed the same check (1.6 eV off, no better than no change), and oxynitrides, the interface's own dipole and the other properties are unchecked.", "properties": {"barrier for holes": {"bar": "missed, with an error in a change of 0.63 eV, where 0.5 was allowed and predicting no change gives 1.03", "least_change_taken_as_resolved": "0.65 eV"}}, "failed": {"barrier for electrons": "an error in a change of 1.63 eV, against a bar of 0.50 and 1.60 for predicting no change"}}, "caveats": ["The hybrid's gaps of these glasses can miss those of real films by about 2 eV either way. Silica's is 9.9 eV against a measured 8.9 (Afanas'ev and Stesmans, 2000), and MgO's barriers on GaN are 2.3 eV for holes and 0.1 for electrons, against a measured 1.2 and 2.8 (Supardan and colleagues, 2019)."], "caution": "Some of these results are doubtful; see the notes after them.", "percent_of_stacks_with_a_gap": 100.0, "channel_gap_ev": 3.154, "values": {"electron_barrier_ev": 1.391, "hole_barrier_ev": 0.966, "insulator_gap_ev": 5.511, "density_g_cm3": 3.957, "optical_permittivity": 3.053}, "standard_errors_of_sampling": {"electron_barrier_ev": 0.195, "hole_barrier_ev": 0.183, "insulator_gap_ev": 0.071, "density_g_cm3": 0.051, "optical_permittivity": 0.027}, "definitions": "The barrier for holes is the channel's valence edge less the insulator's, and that for electrons is the insulator's conduction edge less the channel's. By our own rule, the glass's valence edge passes over one filled level for every 20 anions, which in oxides usually puts it 0.2 to 0.7 eV under the highest, and with nitrogen can put it further. Its conduction edge passes over up to as many empty levels that are spread over fewer than ten atoms.", "notes_on_the_results": {"known_limit": "Against 12 measured cases on GaN and SiC, ten of this method's conduction edges were within about 0.8 eV, as often high as low. MgO's was about 3 eV too low, and that of an oxide of Al and Ti 1.5 eV too high. So a change in the barrier for electrons between insulators was no better than predicting none. "}, "run_times": ["r²SCAN and HSE06 on the channel's crystal in our DFT code (4 atoms): 11 s on 16 vCPUs (Intel Xeon).", "melt, quench and vibrations of the glass with PET-MAD, 6 runs (116 atoms): 2,767 to 3,716 s each on 4 vCPUs (AMD EPYC).", "r²SCAN relaxation of the glass in our DFT code, 6 runs (116 atoms): 220 to 583 s each on 16 vCPUs (AMD EPYC, Intel Xeon).", "levels of the glass in our DFT code, once with HSE06 and twice with dielectric-dependent PBE0, 6 runs (116 atoms): 228 to 408 s each on 16 vCPUs (AMD EPYC, Intel Xeon).", "melt and quench of the insulator on the channel with PET-MAD, 10 runs (297 atoms): 1,052 to 1,552 s each on 16 vCPUs (AMD EPYC, Intel Xeon).", "r²SCAN relaxation of the stack in our DFT code, 10 runs (387 atoms): 393 to 773 s each on 16 vCPUs (AMD EPYC, Intel Xeon)."]}